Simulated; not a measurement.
{"formula": "Ba2GaTaO6", "space_group": "Fm-3m", "property": "pair of antisites", "of": {"defect": "Ga and Ta on each other's sites", "charge": 0}, "method": {"name": "r²SCAN supercell, relaxed in a fixed cell", "program": "dft", "known_error": "It wasn't checked against measurement; in our tests larger cells changed it by up to 0.52 eV, and may change it by more where the two atoms aren't neighbours or leave their sites."}, "notes": ["Two nearby atoms of unlike elements, from among Ba, Ga and Ta, were exchanged in a supercell of 80 atoms that repeats every 11.4 Å, and all atoms were relaxed in the fixed cell.", "Only the neutral defect was calculated, though in a crystal with a gap a charged one may cost less.", "The values leave out spin–orbit coupling.", "The remaining notes are on the crystal's structure and ground state.", "In a wide-gap oxide of Ti, V, Nb, Ta, Mo or W, the gap in r²SCAN is typically 0 to 15% below the measured edge of absorption, by our tests.", "With spin–orbit coupling a gap in r²SCAN is usually too narrow, so it needn't be nearer the real one than the gap without."], "structure": {"cell": {"a": 8.062}, "sites": [["Ba", "8c", 0.25, 0.25, 0.25], ["Ga", "4a", 0, 0, 0], ["Ta", "4b", 0.5, 0.5, 0.5], ["O", "24e", 0.2518, 0, 0]], "relaxed_in": "r²SCAN", "starting_structure": "a calculated one from the Alexandria database"}, "values": {"energy_to_exchange_two_nearby_atoms_eV": 0.9}, "ground_state": {"method": "r²SCAN", "program": "dft", "energy_above_hull_meV_per_atom": 0, "magnetic_order": "none"}, "notes_on_the_results": {"notes": ["The cheapest pair is Ga–Ta (4.03 Å), whose exchange takes 0.90 eV.", "The mean distance to the atoms that were nearest to each site goes from 2.03 to 1.99 Å with Ta on Ga's site (6 O) and from 2.00 to 2.04 Å with Ga on Ta's site (6 O, which end at 1.99 to 2.16 Å).", "The crystal's gap in r²SCAN is 4.46 eV, and the swap leaves 6.0 empty states in it, about 4.1 eV above the valence band (from 3.7 to 4.3 eV in this cell). Its filled levels lie up to about 0.2 eV above the valence band.", "A learned potential (PET-OMat) gave DFT its first guess, and found no other low minimum by pushing the atoms around this pair, leaving aside any in which it goes back. Further pairs were relaxed only with that potential, which puts Ba–Ga (3.49 Å) and Ba–Ta (3.49 Å) higher, though it can misrank them."]}, "run_times": {"this_property": ["The learned potential PET-OMat, relaxations of a supercell with an antisite pair (80 atoms, 3 defect positions): 44 s on 16 vCPUs (AMD EPYC).", "r²SCAN relaxation in a fixed cell, 2 runs (80 atoms, 2×2×2 k-mesh): 18 s (5 steps) and 21 s (6 steps) on 16 vCPUs.", "r²SCAN single point, 3 runs (80 atoms): from 16 s to 22 s (both of those: 2×2×2 k-mesh, spin-polarised) on 16 vCPUs (AMD EPYC), summing to 54 s.", "r²SCAN single point (10 atoms, 128 k-points): 7 s on 4 vCPUs (AMD EPYC).", "Together these used 37 vCPU-minutes.", "Its runs, timed or not, include those on the perfect crystal."]}}